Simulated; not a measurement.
{"formula": "Gd2Au", "space_group": "Pnma", "property": "altermagnetism and spin splitting", "method": {"name": "r²SCAN", "program": "dft", "known_error": "Its classing of a given order agreed with a second analysis for all 137 antiferromagnets in our tests, so it is as sure as the calculated order and structure."}, "notes": ["The values leave out spin–orbit coupling.", "The remaining notes are on the crystal's structure and ground state.", "r²SCAN can choose the wrong magnetic order in a metal."], "caution": "The crystal's structure or ground state is in some doubt; see the notes after the results.", "values": {"is_altermagnet": false, "largest_spin_moment_within_a_sphere_μB": 7.21, "best_other_order_less_best_altermagnet_meV_per_magnetic_atom": -13}, "structure": {"cell": {"a": 7.187, "b": 4.973, "c": 9.087}, "sites": [["Gd", "4c", 0.0127, 0.25, 0.1744], ["Gd", "4c", 0.1464, 0.25, 0.5828], ["Au", "4c", 0.2385, 0.25, 0.9002]], "relaxed_in": "r²SCAN", "starting_structure": "a calculated one from the Open Quantum Materials Database"}, "ground_state": {"method": "r²SCAN", "program": "dft", "energy_above_hull_meV_per_atom": 0, "magnetic_order": "antiferromagnetic"}, "notes_on_the_results": {"notes": ["In the calculated order, spins are opposed in 2/3 of the Gd1–Gd2 pairs at 3.52 Å and in half of the Gd2–Gd2 pairs at 3.59 Å. An element's sites are numbered as they come in the structure. The real crystal's pattern can be another.", "It isn't an altermagnet, since a translation takes one spin's atoms to the other's, which makes the two spins' bands the same at every k-point. Of the orders that were searched, the best altermagnet lies 13 meV per Gd higher. That compares the best order of each sort on the structure and k-points of the search's rougher runs, and so leaves out what each gains by relaxing.", "The remaining notes are on the crystal's structure and ground state.", "In its magnetic order, a distortion strains the crystal by up to 0.3% and shifts atoms by up to 0.05 Å, which is averaged out in the structure that is given."]}}